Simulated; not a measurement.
{"formula": "BaRuRhGe2", "space_group": "I-4m2", "property": "electric field gradients and quadrupole couplings", "method": {"name": "r²SCAN", "program": "dft", "known_error": "In our tests on 74 crystals, 83 quadrupole couplings of various elements lay typically 10% from the measured ones, and within 25% four times in five, though small ones can be far off."}, "notes": ["The gradients are for atoms at rest. Vzz is the tensor's principal value of largest size. A coupling is the size of eQVzz/h, for the isotope's tabulated quadrupole moment Q (Stone, IAEA, INDC(NDS)-0833, 2021)."], "caution": "Some of these results are doubtful; see the notes after them.", "values": {"sites": {"Ba": {"Vzz_1e21_V_per_m2": -14.9, "asymmetry": 0.0, "Vzz_axis": "along c", "isotope": "137Ba", "quadrupole_coupling_size_MHz": 85.2, "highest_NQR_line_MHz": 42.6}, "Ru": {"Vzz_1e21_V_per_m2": 2.73, "asymmetry": 0.0, "isotope": "101Ru", "quadrupole_coupling_size_MHz": 30.3, "highest_NQR_line_MHz": 9.1}, "Rh": {"Vzz_1e21_V_per_m2": 3.82, "asymmetry": 0.0}, "Ge": {"Vzz_1e21_V_per_m2": 7.34, "asymmetry": 0.61, "isotope": "73Ge", "quadrupole_coupling_size_MHz": 34.8, "highest_NQR_line_MHz": 5.62}}}, "structure": {"cell": {"a": 4.291, "c": 11.485}, "sites": [["Ba", "2a", 0, 0, 0], ["Ru", "2c", 0, 0.5, 0.25], ["Rh", "2d", 0, 0.5, 0.75], ["Ge", "4e", 0, 0, 0.349]], "relaxed_in": "r²SCAN", "starting_structure": "a calculated one from the Alexandria database"}, "ground_state": {"method": "r²SCAN", "program": "dft", "energy_above_hull_meV_per_atom": 0, "magnetic_order": "none"}, "notes_on_the_results": {"notes": ["At Ru, Rh and Ge, a coarser mesh of k-points may change the gradient by up to a quarter, or by 0.04 × 10²¹ V/m² where it is small."]}, "run_times": {"this_property": ["r²SCAN single point with electric field gradients, 2 runs (5 atoms): 36 s (1,944 k-points) and 63 s (4,000 k-points) on 4 vCPUs (AMD EPYC)."]}}